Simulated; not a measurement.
{"formula": "CaMnOS", "space_group": "Cmc2_1", "property": "magnetic ground state among collinear orders", "method": {"name": "r²SCAN", "program": "dft", "known_error": "On insulators without a U in our tests, it told rightly whether a magnet has a net moment or is an antiferromagnet in 124 of 135, missed measured ordered moments by 0.4 μB on average, and gave an order to 9 of 22 that really have none. Its competing phases and elements may have used any of our builds. Put on one zero, their energies agreed within 0.13 meV per atom in nine of ten, but about one magnetic run in fifty ended in another state."}, "notes": ["The moments are spins alone, and a site's is that within a sphere whose radius is about 0.4 of its atom's shortest bond."], "caution": "Some of these results are doubtful; see the notes after them.", "structure": {"cell": {"a": 3.765, "b": 13.369, "c": 5.754}, "sites": [["Ca", "4a", 0, 0.1643, 0], ["Mn", "4a", 0, 0.4408, 0.0922], ["O", "4a", 0, 0.429, 0.4382], ["S", "4a", 0, 0.1675, 0.4936]], "relaxed_in": "r²SCAN", "starting_structure": "a calculated one from the Open Quantum Materials Database"}, "values": {"magnetic_order": "antiferromagnetic", "kind_of_order_is_decided_in_this_method": true, "net_moment_μB_per_formula_unit": 0.0, "site_moments_μB": {"Mn": [3.73, -3.73]}, "list_of_orders": [{"order": "the ground state's order (spins opposed in all of the Mn–Mn pairs at 3.34 Å, all at 3.78 Å and half at 6.14 Å)", "energy_meV_per_magnetic_atom": -145}, {"order": "spins opposed in half of the Mn–Mn pairs at 3.34 Å, all at 3.78 Å and half at 6.14 Å", "energy_meV_per_magnetic_atom": -106}, {"order": "spins opposed in all of the Mn–Mn pairs at 3.34 Å, none at 3.78 Å and all at 6.14 Å", "energy_meV_per_magnetic_atom": -89}, {"order": "spins opposed in all of the Mn–Mn pairs at 3.34 Å, none at 3.78 Å and none at 6.14 Å", "energy_meV_per_magnetic_atom": -87}, {"order": "parallel spins", "energy_meV_per_magnetic_atom": 0}]}, "ground_state": {"method": "r²SCAN", "program": "dft", "energy_above_hull_meV_per_atom": 0}, "notes_on_the_results": {"notes": ["By their coarse meshes of k-points, the list's energies can be several meV off.", "Spins are opposed in all of the Mn–Mn pairs at 3.28 Å and in all at 3.77 Å. The spins form alternating (112) layers, 2.3 Å apart.", "This is the lowest state found from nine collinear starts. The list's distances and energies, per Mn, are from rougher runs with fewer k-points, on the structure relaxed from parallel spins. With the two compared states relaxed and with the full k-points, this state lies 157 meV per Mn below parallel spins. The list leaves out further states, from −62 up.", "Without a U, the gap in r²SCAN of a compound with moments on an open d shell can be several times too narrow."]}}